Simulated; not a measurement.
{"formula": "RbInS2", "space_group": "C2/c", "property": "a calculation that gave no result", "of": "the gap in a hybrid that is tuned to an exact condition in this crystal", "method": {"name": "an optimally tuned hybrid, starting from the crystal as relaxed in r²SCAN+rVV10", "program": "Our DFT code; Quantum ESPRESSO 7.5 for the tuning; Wannier90 4.0.3", "in_general": "It is a PBE-based variant of Wing et al.'s hybrid (arXiv:2012.03278). Exact exchange has a share 1/ε∞ at long range. At short range it is tuned until removing an electron from a valence Wannier function costs its level's depth. Elements beyond Ni bring spin–orbit coupling. On 16 simple solids' measured cells, ours missed measured gaps by 0.13 eV on average, 0.4 at worst, allowing for omitted zero-point motion. Quantum ESPRESSO gives the energies, Wannier90 the function, pydefect the images' term and our DFT code the bands. Our own scripts find the share and the function's level and spread, and take spin–orbit coupling and off-mesh edges from a simpler hybrid."}, "notes": ["Its times may leave out other runs that it had begun."], "structure": {"cell": {"a": 11.079, "b": 11.079, "c": 15.595, "beta": 100.26}, "sites": [["Rb", "8f", 0.035, 0.1876, 0.3874], ["Rb", "8f", 0.2156, 0.4384, 0.1133], ["In", "8f", 0.1017, 0.1882, 0.6594], ["In", "8f", 0.1469, 0.4367, 0.8408], ["S", "4e", 0, 0.428, 0.25], ["S", "4e", 0, 0.9471, 0.25], ["S", "8f", 0.0467, 0.3129, 0.9391], ["S", "8f", 0.2031, 0.0627, 0.5623], ["S", "8f", 0.2404, 0.1878, 0.2495]], "relaxed_in": "r²SCAN+rVV10", "starting_structure": "a measured one from the Crystallography Open Database"}, "notes_on_the_results": {"notes": ["It stopped with an error."]}, "run_times": {"this_calculation": ["Our DFT code, r²SCAN DFPT permittivity and Born charges with their ground state (32 atoms, 18 k-points, further k-points of its own for the field's response): 50 s on 16 vCPUs (AMD EPYC)."]}}